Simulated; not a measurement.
{"step": "CHCCHCHCC* → CCCHCHCC* + H*", "face": "Mo(111)", "about": "Part of a network of reactions for the thermal atomic layer deposition of Mo on itself. The slab was cut from the crystal at rev-vdW-DF2's lattice (a = 3.149 Å), and is 9.7 Å thick, with its lowest 50% of atoms held. In rev-vdW-DF2 its surface energy is 8% above that of the lowest face that was tried, (110). In rev-vdW-DF2's tests of this slab with Cl, CO and an adatom, a finer k-mesh than the energies' moved an energy of adsorption by up to 0.03 eV (1.5%), a wider cell (where the site was the same) by 0.010 eV (0.6%), and more held layers by 0.06 eV (3.7%), where the percentages are of those energies' mean size.", "method": "Plane-wave PAW DFT in our DFT code. rev-vdW-DF2 made the structures and vibrations, from starts that learned potentials proposed, and r²SCAN+rVV10, optB88-vdW and RPBE are single points on those structures. optB88-vdW is close kin to rev-vdW-DF2, so their agreement shows little, and RPBE has no dispersion, so it binds large fragments too weakly. A star marks what is adsorbed. Each fragment is alone in its cell on a clean face, where a film that grows is crowded and rough. Energies are electronic, with no zero-point energy unless they say so. The slab is Mo84, with its lowest 42 atoms held, in a cell of 1.20 nm² by 25 Å, with a dipole correction. Its k-mesh is 2×2 shifted for structures and 3×3 shifted for energies, which are extrapolated from a Gaussian smearing of 0.2 eV. Each energy had a search for lower electronic states. rev-vdW-DF2's also tested for a magnet, and the other methods have spin only where it found one. Wavenumbers are with the slab held still, so by the reduced mass the stretch of a bond to one of its atoms is too low, by up to about half where that atom is much the lighter. Reactants and products are each at their lowest found, and apart, from runs that aren't among those timed here. Atoms count as bonded within 1.22 times the sum of their covalent radii plus 0.1 Å, and hollows of different stacking aren't told apart.", "search": "The learned potential PET-MAD began 18 scans and 40 guesses with the bonds half made, and refined the lowest, which it also tried at 24 other places. Another learned potential climbed from 32 copies of the lowest tops. DFT tried 1 of the lowest paths, and a lower one may exist. Moves between sites and conformers are taken to be faster than the step. One calculator jumped between all these structures, which is the likely cause of any warning on its trajectory's energy.", "known_errors": ["Against 15 barriers of small molecules on Ru, Rh, Ir and NiAl, derived from measurements (three are those of functionals that match molecular beams, one of them RPBE), the mean absolute error was 0.41 eV (46% of the mean size) in rev-vdW-DF2, 0.50 (55%) in r²SCAN+rVV10, 0.35 (39%) in optB88-vdW and 0.16 (18%) in RPBE. On average rev-vdW-DF2 put the 7 from the gas 0.56 eV (77%) too low, the 5 splittings on the surface 0.29 eV (31%) too low and the 3 recombinations 0.28 eV (22%) too high. In rev-vdW-DF2, 29 differences between them of over 0.2 eV (0.87 on average) were 58% off, and 86% had the right sign. So rev-vdW-DF2 missed our pass mark (0.2 eV and 25%, with differences under 50% off and 85% right in sign). RPBE met it. Trends between faces are barely tested. No measured case had a halogen, a precursor or a large ligand, or was on Mo or a silicide.", "A random 162 steps were searched again on PET-MAD alone, about three times as hard and from another seed. In rev-vdW-DF2 its top was over 0.1 eV lower (about 14% of a typical barrier) in 24, and that much higher in 11. Only 10 of the lower ones were converged saddles that lead to the products, and those were at most 0.5 eV lower.", "As a test of the program alone, VASP made r²SCAN+rVV10 single points on the same structures for 1099 steps of smaller fragments without spin. Its barriers differed from our DFT code's by a mean 0.004 eV (0.6% of their mean size), and by at most 0.03."], "outcome": "The top is a saddle that was converged on DFT's forces, with a negative curvature along its mode. DFT relaxations from its two sides gave the structures before and after it. Those could stop at 0.05 eV/Å, so either may be a shelf and no true minimum.", "top_above_the_reactants_eV": {"rev-vdW-DF2": 0.54, "r²SCAN+rVV10": 0.54, "optB88-vdW": 0.58, "RPBE": 0.55, "range": "0.04 eV, 7% of their mean size (0.04 eV without RPBE)"}, "reaction_energy_eV": {"rev-vdW-DF2": -0.22, "r²SCAN+rVV10": -0.27, "optB88-vdW": -0.22, "RPBE": -0.25, "range": "0.05 eV, 21% of their mean size (0.05 eV without RPBE)", "signs": "agree"}, "rates": {"about": "By transition-state theory, at kT/h over the highest in free energy of the top and the two sides, with no tunnelling, diffusion or count of equivalent paths. Where two fragments meet, a constant is per site, and is to be multiplied by both coverages. The adsorbate's atoms vibrate harmonically on a rigid slab, with imaginary modes and those under 50 cm⁻¹ raised to that, which understates the entropy of what is loosely bound.", "°C": [200, 300, 400], "forward": {"rev-vdW-DF2_zero_point_change_to_the_top_eV": -0.12, "rev-vdW-DF2_prefactor_over_the_top_at_300_°C_per_s": "1.1e+13", "log10_rate_constant_per_s": {"rev-vdW-DF2": [8.5, 9.3, 10.0], "r²SCAN+rVV10": [8.5, 9.4, 10.0], "optB88-vdW": [8.1, 9.0, 9.6], "RPBE": [8.4, 9.3, 9.9], "range": [0.4, 0.4, 0.4], "range_without_RPBE": [0.4, 0.4, 0.4]}}, "backward": {"rev-vdW-DF2_zero_point_change_to_the_top_eV": -0.01, "rev-vdW-DF2_prefactor_over_the_top_at_300_°C_per_s": "6.9e+12", "log10_rate_constant_per_s": {"rev-vdW-DF2": [4.8, 6.3, 7.3], "r²SCAN+rVV10": [4.3, 5.8, 6.9], "optB88-vdW": [4.4, 5.9, 6.9], "RPBE": [4.4, 5.9, 7.0], "range": [0.5, 0.5, 0.4], "range_without_RPBE": [0.5, 0.5, 0.4]}}}, "in_rev-vdW-DF2": {"apart": {"CHCCHCHCC*": "C to 4 Mo (×4); C to 1 Mo (×2)", "CCCHCHCC*": "C to 4 Mo (×4); C to 1 Mo (×2)", "H*": "H to 2 Mo"}, "along_the_path": {"before": {"eV_against_the_top_on_the_structures_mesh": -0.54, "parting_C8–H9_Å": 1.14, "bonded": "C to 4 Mo (×4); C to 1 Mo (×2)"}, "top": {"eV_against_the_top_on_the_structures_mesh": 0.0, "parting_C8–H9_Å": 1.52, "bonded": "C to 4 Mo (×4); C to 1 Mo (×2); H to 1 Mo"}, "after": {"eV_against_the_top_on_the_structures_mesh": -0.82, "parting_C8–H9_Å": 2.73, "bonded": "C to 4 Mo (×4); C to 1 Mo (×2); H to 2 Mo"}}, "at_the_top": {"bonds_to_the_slab_Å": {"C1–Mo(s)": [2.17, 2.22, 2.23, 2.25], "C2–Mo(s)": [2.28, 2.29, 2.47, 2.52], "C3–Mo(s)": [2.31], "C5–Mo(s)": [2.31], "C7–Mo(s)": [2.25, 2.3, 2.48, 2.52], "C8–Mo(s)": [2.21, 2.22, 2.27, 2.33], "H9–Mo(s)": [1.81]}, "own_bonds_Å": {"C1–C2": 1.45, "C2–C3": 1.45, "C3–H4": 1.09, "C3–C5": 1.43, "C5–H6": 1.1, "C5–C7": 1.45, "C7–C8": 1.47}, "bader_charge_e": -3.05, "bader_charges_e": {"C1": -0.89, "C2": -0.52, "C3": -0.14, "H4": 0.05, "C5": -0.14, "H6": 0.05, "C7": -0.52, "C8": -0.77, "H9": -0.17}, "work_function_eV": {"clean": 4.27, "with_it": 4.23}, "d_band_centre_of_the_bonded_atoms_when_clean_eV": -0.17, "largest_move_of_a_slab_atom_Å": 0.15, "wavenumbers_cm-1": "1024i 232 259 311 321 332 357 370 404 427 466 499 537 665 711 756 808 871 964 1076 1140 1175 1318 1330 1627 3034 3050", "structure_Å": "C1 0.00 0.00 0.52; C2 -1.11 0.90 0.79; C3 -1.25 1.87 1.86; H4 -0.52 1.90 2.67; C5 -2.35 2.78 1.87; H6 -2.42 3.50 2.69; C7 -3.33 2.79 0.80; C8 -4.29 3.87 0.55; H9 -3.43 4.95 1.16; Mo(s) -0.24 0.86 -1.52; Mo(s) 0.60 -1.70 -0.67; Mo(s) 2.15 0.34 0.07; Mo(s) -1.90 -1.11 0.05; Mo(s) -2.81 1.21 -0.71; Mo(s) -1.02 3.30 0.05; Mo(s) -3.55 3.71 -1.53; Mo(s) -5.26 1.81 0.05; Mo(s) -6.19 4.17 -0.66; Mo(s) -4.42 6.02 0.07"}}, "run_times": ["a search for a fragment's poses with the learned potential PET-MAD (93 atoms): 713 s on 16 vCPUs (Intel Xeon).", "a search for a step's saddles with the learned potential PET-MAD (93 atoms): 681 s on 16 vCPUs (Intel Xeon).", "rev-vdW-DF2 search for a saddle and its ends in our DFT code, with the learned potential PET-MAD choosing the steps (93 atoms): 1,360 s on 16 vCPUs (Intel Xeon).", "rev-vdW-DF2 relaxation of a slab in our DFT code (84 atoms): 71 s on 16 vCPUs (Intel Xeon).", "rev-vdW-DF2 single point on a slab in our DFT code, with a search for lower electronic states, 3 runs (84 to 93 atoms): 55 to 1,215 s each on 16 vCPUs (AMD EPYC, Intel Xeon).", "r²SCAN+rVV10 single point on a slab in our DFT code, with a search for lower electronic states, 2 runs (84 to 93 atoms): 183 to 263 s each on 16 vCPUs (AMD EPYC).", "optB88-vdW single point on a slab in our DFT code, with a search for lower electronic states, 2 runs (84 to 93 atoms): 81 to 215 s each on 16 vCPUs (Intel Xeon).", "RPBE single point on a slab in our DFT code, with a search for lower electronic states, 2 runs (84 to 93 atoms): 89 to 168 s each on 16 vCPUs (AMD EPYC, Intel Xeon).", "searches for saddles and their ends with a learned potential, and not DFT (93 atoms): 21 s on one shared H100.", "rev-vdW-DF2 force constants of an adsorbate by finite differences in our DFT code, 2 runs (93 atoms): 510 to 2,100 s each on 16 vCPUs (AMD EPYC, Intel Xeon)."]}